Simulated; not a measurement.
{"property": "binding energies and charge levels of a defect pair", "host": "polar orthorhombic HfO₂", "formula": "HfO2", "space_group": "Pca2_1", "defect": "Si on a site of Hf next to Sr on a site of Hf", "symbol": "Si_Hf–Sr_Hf", "method": "The defects' values and the gaps are calculated by DFT, and not measured. The main ones are the hybrid HSE06's, with PBE0's and r²SCAN's beside them where those were obtained. The program is the DFT code, a plane-wave PAW code, at 420 eV, with one mean-value k-point in each supercell. In every functional the cell is held at r²SCAN's lattice, and the host's sites and the distances between them are r²SCAN's. At each charge r²SCAN relaxed many starts in the small cell (sites, bonds made or broken, spins and random moves), and the best of those in the main cell. HSE06 then relaxed the best few at the charges that might be stable, with further starts where a carrier might settle on one atom. PBE0, whose gap is wider, relaxed HSE06's lowest states again. Charged cells have Kumagai and Oba's correction (Phys. Rev. B 89, 195205), by our own code, with the static permittivity. Band edges are the perfect crystal's in the same functional, a hybrid's from a coarse mesh plus r²SCAN's change to a fine one, and they aren't shifted to the measured gap. As a check of the size, r²SCAN's lowest structures were relaxed again in the large cell. There is no spin–orbit coupling, dispersion term or vibrational energy. Each run's spin is collinear and fixed. Open shells with no net spin were tried only on dangling bonds in a covalent crystal, or where some moments had turned over by themselves. Holes on separate anions were mostly tried only with parallel spins, so their net spin is undecided.", "known_error": "Against 60 measured levels of pairs, most of them in Si and none a deep one in an oxide, this method's HSE06 missed by 0.09 eV on average and by at most 0.42, so close levels or spins may be in the wrong order, and 14 of the 60 came out metastable or at or beyond a band's edge. Against 18 measured binding energies HSE06 missed by 0.21 eV on average and by at most 0.74, nearly always binding too strongly. Other functionals' values weren't checked against measurements. Levels in wide-gap oxides and nitrides are probably less sure, since they move with the share of exact exchange. The large cell moved about 95% of r²SCAN's levels and bindings by 0.09 eV or less, though it tends to move a layered host's further. Searching 61 defects again, with three times the random moves, found a lower state in HSE06 for 5 of them, by 0.2 to 0.5 eV, and at 7 of 183 stable charges.", "definitions": "The two parts are nearest neighbours of their kinds of site, and an interstitial lies beside its partner or on an atom beside it. A binding energy is the separate parts' energy less the pair's, so it's positive where they attract. At a fixed charge the parts share it in the cheapest way that their counted states allow, which may leave a hole (h⁺) or an electron (e⁻) to the crystal. At a given Fermi level each has its own stable charge, and electrons come and go at that level. A neutral defect is the lowest of its neutral state and its charged ones with their carriers given to the crystal, at the band's edge or self-trapped. Each charge has the lowest sites, shape and spin that were found for it, so a level may join states on unlike sites. Levels are thermodynamic. Stable charges, structures and unlabelled values are HSE06's. A level at or just beyond an edge is of a localised state, and may lie inside the real gap, above all where HSE06's is too narrow. Another functional's values are for the same charges, from its own valence band, and may lie outside its own gap. They're left out where no such state was obtained in it, or its lowest isn't counted. A state isn't counted if a carrier has over 30% of its weight spread on the far half of the atoms, so shallow, hydrogen-like levels are missing, and such a donor or acceptor shows as charged across the gap. Nor is one in which the host breaks down at an extreme charge, by joining its anions with more holes than the parts bring or by further atoms leaving their sites, though most that have a milder charge's shape do count, as do most pairs with v_O at +2. Such states weren't searched in full. A state's energy is its cell's less the perfect cell's, with its electrons exchanged at the valence band's top and no reservoir for its atoms. Its nearest atoms are in Å from its middle. An atom's moment is the spin in its share of the cell, which can be a neighbour's dangling bond's. A small v is a vacancy.", "notes_with_values_in_HSE06_unless_they_name_another_method": ["At charges of +5 and above the search is much less sure in this polar host. In HSE06, like defects in polar HfO₂ and Hf₀.₅Zr₀.₅O₂ differed there by up to 2 eV.", "Some of these results are doubtful; see the notes after them."], "band_gap_eV": {"HSE06": 6.08, "PBE0": 6.85, "r2SCAN": 4.94}, "binding_energies": {"at_fixed_charge": [{"reaction": "Si_Hf(0) + Sr_Hf(0) → Si_Hf–Sr_Hf(0)", "binding_eV": {"HSE06": 1.75, "PBE0": 1.76, "r2SCAN": 1.74, "r2SCAN_in_the_large_cell": 1.78}}, {"reaction": "Si_Hf(0) + Sr_Hf(-2) → Si_Hf–Sr_Hf(-2)", "binding_eV": {"HSE06": 0.86, "PBE0": 0.87, "r2SCAN": 0.87, "r2SCAN_in_the_large_cell": 0.87}}, {"reaction": "Si_Hf(-2) + Sr_Hf(-2) → Si_Hf–Sr_Hf(-4)", "binding_eV": {"HSE06": -0.11, "PBE0": -0.1, "r2SCAN": -0.1, "r2SCAN_in_the_large_cell": -0.12}}], "by_fermi_level_in_HSE06": [{"fermi_level": "the host's own trapped hole's", "reaction": "Si_Hf(+1) + Sr_Hf(+2) + 3 e⁻ → Si_Hf–Sr_Hf(0)", "binding_eV": {"HSE06": 0.41}}, {"fermi_level": "mid-gap", "reaction": "Si_Hf(0) + Sr_Hf(-2) → Si_Hf–Sr_Hf(-2)", "binding_eV": {"HSE06": 0.86}}, {"fermi_level": "the conduction band's bottom", "reaction": "Si_Hf(-2) + Sr_Hf(-2) → Si_Hf–Sr_Hf(-4)", "binding_eV": {"HSE06": -0.11}}], "between_neutral_defects_in_HSE06": {"binding_eV": {"HSE06": 1.75}, "with_their_carriers_in_the_crystal": []}}, "stable_charges_in_HSE06": [0, -2, -4], "charge_transition_levels": [{"transition": "(0/-2)", "above_valence_band_eV": {"HSE06": 1.63, "PBE0": 2.01, "r2SCAN": 0.79, "r2SCAN_in_the_large_cell": 0.82}, "below_conduction_band_in_HSE06_eV": 4.46}, {"transition": "(-2/-4)", "above_valence_band_eV": {"HSE06": 5.5, "PBE0": 5.89, "r2SCAN": 4.73, "r2SCAN_in_the_large_cell": 4.74}, "below_conduction_band_in_HSE06_eV": 0.59}], "levels_of_metastable_charges_between": [{"transition": "(0/-1)", "above_valence_band_eV": {"HSE06": 1.89, "r2SCAN": 0.88}, "below_conduction_band_in_HSE06_eV": 4.2}, {"transition": "(-1/-2)", "above_valence_band_eV": {"HSE06": 1.37, "r2SCAN": 0.7}, "below_conduction_band_in_HSE06_eV": 4.72}, {"transition": "(-2/-3)", "above_valence_band_eV": {"HSE06": 5.71, "r2SCAN": 4.88}, "below_conduction_band_in_HSE06_eV": 0.37}, {"transition": "(-3/-4)", "above_valence_band_eV": {"HSE06": 5.28, "r2SCAN": 4.58}, "below_conduction_band_in_HSE06_eV": 0.81}], "parts_alone": {"Si_Hf": {"stable_charges_in_HSE06": [1, 0, -1, -2], "charge_transition_levels": [{"transition": "(+1/0)", "above_valence_band_eV": {"HSE06": 0.97, "PBE0": 1.36, "r2SCAN": 0.28, "r2SCAN_in_the_large_cell": 0.29}, "below_conduction_band_in_HSE06_eV": 5.11}, {"transition": "(0/-1)", "above_valence_band_eV": {"HSE06": 4.96, "PBE0": 5.35, "r2SCAN": 4.11, "r2SCAN_in_the_large_cell": 4.12}, "below_conduction_band_in_HSE06_eV": 1.12}, {"transition": "(-1/-2)", "above_valence_band_eV": {"HSE06": 5.06, "PBE0": 5.46, "r2SCAN": 4.37, "r2SCAN_in_the_large_cell": 4.38}, "below_conduction_band_in_HSE06_eV": 1.02}]}, "Sr_Hf": {"stable_charges_in_HSE06": [2, 1, 0, -2], "charge_transition_levels": [{"transition": "(+2/+1)", "above_valence_band_eV": {"HSE06": 0.56, "PBE0": 0.94, "r2SCAN": -0.04, "r2SCAN_in_the_large_cell": -0.04}, "below_conduction_band_in_HSE06_eV": 5.53}, {"transition": "(+1/0)", "above_valence_band_eV": {"HSE06": 0.71, "PBE0": 1.09, "r2SCAN": 0.07, "r2SCAN_in_the_large_cell": 0.08}, "below_conduction_band_in_HSE06_eV": 5.37}, {"transition": "(0/-2)", "above_valence_band_eV": {"HSE06": 1.18, "PBE0": 1.57, "r2SCAN": 0.35, "r2SCAN_in_the_large_cell": 0.36}, "below_conduction_band_in_HSE06_eV": 4.9}], "levels_of_metastable_charges_between": [{"transition": "(0/-1)", "above_valence_band_eV": {"HSE06": 1.29, "PBE0": 1.67, "r2SCAN": 0.29, "r2SCAN_in_the_large_cell": 0.31}, "below_conduction_band_in_HSE06_eV": 4.79}, {"transition": "(-1/-2)", "above_valence_band_eV": {"HSE06": 1.08, "PBE0": 1.46, "r2SCAN": 0.42, "r2SCAN_in_the_large_cell": 0.42}, "below_conduction_band_in_HSE06_eV": 5.01}]}}, "states": [{"method": "HSE06", "charge": 0, "stable_for_fermi_levels_eV": [0.0, 1.63], "net_spin_μB": 0, "structure": "One O lies between the sites, with 1 Si at 1.66 Å, 1 Hf at 2.13 Å, 5 O at 2.53 to 2.70 Å and 1 Sr at 2.79 Å. One O lies between the sites, with 1 O at 1.44 Å and 2 Hf at 2.05 to 2.20 Å. One Sr lies 0.31 Å from a 7-fold site of Hf, with 8 O at 2.33 to 2.82 Å. One Si lies 0.44 Å from a 7-fold site of Hf, with 4 O at 1.66 to 1.70 Å. A 3-fold site of O is empty, 1.10 Å from the O, 3.59 Å from the O and 1.74 Å from the Sr. A 4-fold site of O is empty, 1.52 Å from the O, 1.20 Å from the O and 4.24 Å from the Sr. The two empty sites are 2.53 Å apart.", "energy_eV": {"HSE06": 27270.97}, "of_which_Kumagai_Oba_correction_eV": 0, "nearest_atoms": ["O -0.09 -0.07 -0.13", "O 0.05 2.52 -0.65", "Sr 1.16 -2.45 0.62", "Si -1.37 -0.35 0.89", "O 0.38 3.86 -0.23", "O -2.10 -1.59 0.06", "O -0.69 -1.08 2.24", "O -2.39 0.78 1.64", "Hf 1.48 2.23 0.79", "Hf 1.00 0.00 -1.95", "Hf -1.73 2.41 -1.95", "O -0.19 -3.79 1.97", "O 3.19 -1.59 -0.22", "O 1.95 -1.64 2.71", "O -0.36 -3.78 -0.73", "O -0.07 1.36 -3.07", "O -2.23 3.45 -0.15", "O 2.49 -4.16 -0.74", "O 2.59 -4.10 1.94", "O 0.08 1.44 2.05", "O 2.37 0.94 -0.62", "O -0.75 4.09 -2.65", "O -2.94 1.15 -0.78", "O -0.72 -1.04 -2.64", "O 1.89 3.35 -2.67", "O -3.35 -1.74 2.46"], "next_state_found": {"method": "HSE06", "higher_by_eV": {"HSE06": 0.02}, "net_spin_μB": 0, "structure": "One O lies between the sites, with 1 O at 1.43 Å, 1 Si at 1.75 Å, 1 Hf at 2.40 Å and 1 Sr at 2.96 Å. One Sr lies on a 7-fold site of Hf, with 8 O at 2.33 to 2.96 Å. One Si lies 0.63 Å from a 7-fold site of Hf, with 4 O at 1.63 to 1.75 Å. A 3-fold site of O is empty, 1.27 Å from the O, 1.77 Å from the Sr and 2.41 Å from the Si."}}, {"method": "HSE06", "charge": -1, "stable_for_fermi_levels_eV": null, "net_spin_μB": 1, "structure": "One Sr lies on a 7-fold site of Hf, with 8 O at 2.34 to 2.93 Å. One Si lies 0.54 Å from a 7-fold site of Hf, with 4 O at 1.65 to 1.68 Å. Those two atoms are 3.34 Å apart. Its largest moments, in μB, are 0.60 on O and 0.35 on O.", "energy_eV": {"HSE06": 27272.858}, "of_which_Kumagai_Oba_correction_eV": 0.368}, {"method": "HSE06", "charge": -2, "stable_for_fermi_levels_eV": [1.63, 5.5], "net_spin_μB": 0, "structure": "One Sr lies on a 7-fold site of Hf, with 8 O at 2.34 to 3.00 Å. One Si lies 0.55 Å from a 7-fold site of Hf, with 4 O at 1.66 to 1.72 Å. Those two atoms are 3.31 Å apart.", "energy_eV": {"HSE06": 27274.227}, "of_which_Kumagai_Oba_correction_eV": 0.884, "nearest_atoms": ["Sr 1.27 -1.04 -0.18", "Si -1.27 1.04 0.18", "O 0.08 1.00 -0.78", "O -2.08 -0.16 -0.65", "O -0.67 0.40 1.60", "O -2.34 2.20 0.86", "O -0.12 -2.32 1.19", "O 3.31 -0.15 -0.96", "O 2.01 -0.17 1.93", "O -0.31 -2.32 -1.51", "O 2.58 -2.70 -1.53", "O 0.10 2.90 1.16", "O 2.69 -2.65 1.15", "O -2.89 2.60 -1.57", "O -3.31 -0.29 1.72"], "next_state_found": {"method": "HSE06", "higher_by_eV": {"HSE06": 0.3}, "net_spin_μB": 0, "structure": "One Si lies 0.64 Å from a 7-fold site of Hf, with 5 O at 1.68 to 1.91 Å. One Sr lies on a 7-fold site of Hf, with 8 O at 2.23 to 3.08 Å. Those two atoms are 3.70 Å apart."}}, {"method": "HSE06", "charge": -3, "stable_for_fermi_levels_eV": null, "net_spin_μB": 1, "structure": "One Si lies 0.60 Å from a 7-fold site of Hf, with 3 O at 1.65 to 1.72 Å. One Sr lies on a 7-fold site of Hf, with 8 O at 2.23 to 2.82 Å. Those two atoms are 3.64 Å apart. Its largest moments, in μB, are 0.59 on Si.", "energy_eV": {"HSE06": 27279.941}, "of_which_Kumagai_Oba_correction_eV": 1.547}, {"method": "HSE06", "charge": -4, "stable_for_fermi_levels_eV": [5.5, 6.08], "net_spin_μB": 0, "structure": "One Si lies 0.64 Å from a 7-fold site of Hf, with 3 O at 1.73 to 1.82 Å. One Sr lies on a 7-fold site of Hf, with 8 O at 2.24 to 3.03 Å. Those two atoms are 3.22 Å apart. Of the host's other atoms, these have drawn together: O–Hf from 3.43 to 2.43 Å.", "energy_eV": {"HSE06": 27285.218}, "of_which_Kumagai_Oba_correction_eV": 2.342, "nearest_atoms": ["Si 0.19 -0.98 1.26", "Sr -0.19 0.98 -1.26", "O -0.55 0.58 1.25", "O 0.65 -0.65 2.99", "O 1.77 -0.52 0.49", "O 0.74 -0.82 -2.22", "O 1.31 2.21 0.01", "O -2.13 -0.01 -2.18", "O -1.58 2.55 0.01", "O -1.44 2.58 -2.69", "O 1.44 2.20 -2.69", "O -1.48 -2.62 2.52", "O 1.38 -3.08 2.52", "O 1.37 -3.21 -0.25"], "next_state_found": {"method": "HSE06", "higher_by_eV": {"HSE06": 0.05}, "net_spin_μB": 0, "structure": "One Si lies 0.52 Å from a 7-fold site of Hf, with 3 O at 1.70 to 1.81 Å. One Sr lies on a 7-fold site of Hf, with 8 O at 2.30 to 2.92 Å. Those two atoms are 3.49 Å apart."}}], "search": {"charges_tried": [-8, -7, -6, -5, -4, -3, -2, -1, 0, 1], "r2SCAN_relaxations_in_the_small_cell": 529, "r2SCAN_relaxations_in_the_main_cell": 76, "HSE06_relaxations": 54}, "host_crystal": {"lattice": "relaxed in r²SCAN", "primitive_cell_Å": ["0.0000 5.0304 0.0000", "0.0000 0.0000 5.0591", "5.2463 0.0000 0.0000"], "atoms_Å": ["Hf 0.1704 1.1720 0.0018", "Hf 5.0759 3.8585 2.5313", "Hf 2.4527 1.1720 2.5313", "Hf 2.7936 3.8585 0.0018", "O 0.6975 2.1630 1.8247", "O 4.5489 2.8675 4.3542", "O 1.9257 2.1630 4.3542", "O 3.3206 2.8675 1.8247", "O 1.2181 4.8348 3.7957", "O 4.0283 0.1956 1.2662", "O 1.4051 4.8348 1.2662", "O 3.8412 0.1956 3.7957"], "static_permittivity_in_r2SCAN_xx_yy_zz": [19.2, 23.7, 22.0], "supercells": {"small": {"atoms": 96, "nearest_image_Å": 10.5}, "main": {"atoms": 144, "nearest_image_Å": 12.4, "matrix": [[-2, 1, -1], [1, -2, -1], [-1, -2, 1]], "k_point": [0.188, 0.187, -0.25]}, "large": {"atoms": 312, "nearest_image_Å": 16}}}, "notes_on_the_results": {"notes_with_values_in_HSE06_unless_they_name_another_method": ["In HSE06 this host's cell holds several electrons about 0.5 eV under the conduction band even around isovalent Zr, so a level within 0.7 eV of that band may be partly the host's own.", "Si_Hf–Sr_Hf(0) has more of the host's atoms off their sites than at -2, so its further carriers may be held by the rearranged host as much as by the defect.", "Si_Hf–Sr_Hf(-4) has more electrons than such parts usually hold, near the conduction band, so some may be the host's own.", "As the cell gives it, Si_Hf–Sr_Hf would also take the charge -8 within 0.7 eV of the conduction band. That isn't counted, as those electrons may be the host's own, and so may those of any level as near to that band.", "Si_Hf–Sr_Hf(-6) has a state in which atoms of the host have left their sites, which isn't counted, whether the host or a guest holds the further electrons. It would lie under the more positive charges for a Fermi level above 5.94 eV.", "Si_Hf–Sr_Hf(+1) has a state in which atoms of the host have joined or left their sites to take the further holes, which isn't counted. It would lie under the less positive charges for a Fermi level below 0.65 eV.", "As the cell gives it, Si_Hf would also take the charge -4, -6 and -8 within 0.7 eV of the conduction band. That isn't counted, as those electrons may be the host's own, and so may those of any level as near to that band.", "Si_Hf(-8) has a state in which atoms of the host have left their sites, which isn't counted, whether the host or a guest holds the further electrons. It would lie under the more positive charges for a Fermi level above 5.80 eV.", "Si_Hf(-7) has a state in which atoms of the host have left their sites, which isn't counted, whether the host or a guest holds the further electrons. It would lie under the more positive charges for a Fermi level above 5.89 eV.", "Si_Hf(-5) has a state in which atoms of the host have left their sites, which isn't counted, whether the host or a guest holds the further electrons. It would lie under the more positive charges for a Fermi level above 5.77 eV.", "Si_Hf(-4) has a state in which atoms of the host have left their sites, which isn't counted, whether the host or a guest holds the further electrons. It would lie under the more positive charges for a Fermi level above 5.66 eV.", "Si_Hf(-3) has a state in which atoms of the host have left their sites, which isn't counted, whether the host or a guest holds the further electrons. It would lie under the more positive charges for a Fermi level above 5.55 eV.", "Sr_Hf(+2) has more bonds between the host's anions than at -2, so its further holes may be held by the rearranged host as much as by the defect.", "Sr_Hf(+1) has more bonds between the host's anions than at -2, so its further holes may be held by the rearranged host as much as by the defect.", "As the cell gives it, Sr_Hf would also take the charge -4, -6 and -7 within 0.7 eV of the conduction band. That isn't counted, as those electrons may be the host's own, and so may those of any level as near to that band.", "Sr_Hf(-8) has a state in which atoms of the host have left their sites to take the further electrons, which isn't counted. It would lie under the more positive charges for a Fermi level above 5.94 eV.", "Sr_Hf(+2) has a state in which atoms of the host have joined or left their sites to take the further holes, which isn't counted. It would lie under the less positive charges for a Fermi level below 0.95 eV. The state that is given lies 0.62 eV above it.", "In HSE06 the host traps a hole by itself, 0.30 eV from the band's edge, so a further one that a defect holds no more than 0.05 eV deeper isn't counted."]}, "run_times": ["search of many r²SCAN relaxations, four at a time, in the small cell, 13 runs (96 atoms): 1,166 to 5,064 s each on 16 vCPUs (AMD EPYC).", "r²SCAN relaxation, in the main cell, 77 runs: 77 to 575 s each on 8 vCPUs (AMD EPYC, Intel Xeon).", "HSE06 band edges, in the primitive cell (12 atoms): 27 s on 32 vCPUs (AMD EPYC).", "r²SCAN band edges, in the primitive cell, 2 runs (12 atoms): 8 to 29 s each on 32 vCPUs (AMD EPYC).", "HSE06 relaxation, in the main cell, 55 runs: 7 to 34 s each on one H100.", "r²SCAN relaxation, in the large cell, 5 runs: 5 to 12 s each on one H100.", "PBE0 relaxation, in the main cell, 5 runs: 6 to 8 s each on one H100.", "PBE0 band edges, in the primitive cell (12 atoms): 25 s on 32 vCPUs (AMD EPYC)."]}